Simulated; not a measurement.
{"formula": "RaEuHfSnO6", "space_group": "F-43m", "property": "relaxed structure and formation energy", "method": {"name": "r²SCAN", "program": "dft", "known_error": "On oxides and halides in our tests, it missed measured formation enthalpies by 0.07 eV per atom and volumes by 1% on average."}, "notes": ["DFT took every step of the relaxation. No distortion of lower symmetry was looked for, except any that an order of spins or orbitals brings, so the crystal may be unstable against one.", "The values with spin–orbit coupling rest on a further run, with no atom moved and the spins started along c. All the others leave it out.", "The hull is built from a list of measured and predicted phases of these elements, in the same method. Most of those were relaxed by a learned potential and then loosely by DFT, which in a few left the potential's cell as it was.", "In our tests the cohesive energies of 22 transition metals missed by 0.4 eV per atom on average, and a compound carries its elements' errors in proportion.", "Our list of phases has no other structure of this formula, so none was compared.", "Nearly all the compounds of Ra from which the hull is built are copies of like elements' compounds, so a missing competing phase is likelier than usual.", "r²SCAN can make the volume of a compound of divalent Eu 5% too small.", "Radium has no stable isotope, so this crystal is radioactive.", "Going by its formulas, the lowest mixture of competing phases holds more trivalent Eu than the crystal does. r²SCAN binds that ion too weakly, and so puts the crystal too low against that mixture, by up to about 50 meV per atom.", "With spin–orbit coupling a gap in r²SCAN is usually too narrow, so it needn't be nearer the real one than the gap without.", "r²SCAN can choose the wrong magnetic order, or give one to a crystal that really has none."], "values": {"formation_energy_eV_per_atom": -2.976, "energy_above_hull_meV_per_atom": 63, "cohesive_energy_eV_per_atom": 6.01, "band_gap_eV": 1.05, "gap_is_direct": true, "least_direct_gap_eV": 1.05, "density_g_per_cm3": 9.0, "volume_Å3_per_atom": 14.22, "magnetic_order": "ferromagnetic", "kind_of_order_is_decided_in_this_method": true, "net_moment_μB_per_formula_unit": 7.0, "formation_energy_with_spin_orbit_eV_per_atom": -2.969, "band_gap_with_spin_orbit_eV": 0.77, "dimensions_of_bonding": 3, "is_polar": false, "nearest_neighbours_Å": {"Sn–O": 2.07, "Hf–O": 2.08, "Eu–O": 2.93, "Ra–O": 2.93}, "neighbours": {"Ra": "12 O at 2.93 Å [RaO₁₂ cuboctahedron]", "Eu": "12 O at 2.93 Å [EuO₁₂ cuboctahedron]", "Hf": "6 O at 2.08 Å [HfO₆ octahedron]", "Sn": "6 O at 2.07 Å [SnO₆ octahedron]", "O": "1 Sn at 2.07 Å, 1 Hf at 2.08 Å (Sn–O–Hf 180°), 2 Eu at 2.93 Å and 2 Ra at 2.93 Å"}, "shortest_distances_of_other_pairs_Å": {"Ra–Hf": 3.59, "Ra–Sn": 3.59, "Eu–Hf": 3.59, "Eu–Sn": 3.59}, "lowest_mixture_of_other_formulas": [{"formula": "RaHfO3", "space_group": "Pm-3m", "share_of_atoms": 0.389, "formation_energy_eV_per_atom": -3.568, "structure_is_by_analogy": true}, {"formula": "Eu2Sn2O7", "space_group": "Fd-3m", "share_of_atoms": 0.367, "formation_energy_eV_per_atom": -2.553, "structure_is_from": "the Materials Project"}, {"formula": "Eu3HfO6", "space_group": "R-3", "share_of_atoms": 0.111, "formation_energy_eV_per_atom": -3.448, "structure_is_by_analogy": true}, {"formula": "Ra2HfSnO6", "space_group": "Fm-3m", "share_of_atoms": 0.111, "formation_energy_eV_per_atom": -2.986, "structure_is_by_analogy": true}, {"formula": "Sn", "share_of_atoms": 0.022}], "energy_above_that_mixture_meV_per_atom": 63}, "structure": {"cell": {"a": 8.286}, "sites": [["Ra", "4a", 0, 0, 0], ["Eu", "4b", 0.5, 0.5, 0.5], ["Hf", "4c", 0.25, 0.25, 0.25], ["Sn", "4d", 0.75, 0.75, 0.75], ["O", "24g", 0.5007, 0.25, 0.25]], "relaxed_in": "r²SCAN", "before_relaxation": {"source": "a guess, made by putting other elements into another crystal's structure, with its cell estimated from like compounds, by learned potentials and a fit to DFT's volumes", "space_group": "F-43m", "cell": {"a": 8.308}, "sites": [["Ra", "4a", 0, 0, 0], ["Eu", "4b", 0.5, 0.5, 0.5], ["Hf", "4c", 0.25, 0.25, 0.25], ["Sn", "4d", 0.75, 0.75, 0.75], ["O", "24g", 0.5003, 0.25, 0.25]]}}, "notes_on_the_results": {"notes": ["Through its 12 O, Ra shares faces with 6 Eu, 4 Hf and 4 Sn, and corners with 12 Ra. Through its 12 O, Eu shares faces with 6 Ra, 4 Hf and 4 Sn, and corners with 12 Eu. Through its 6 O, Hf shares faces with 4 Ra and 4 Eu, and corners with 6 Sn. Through its 6 O, Sn shares faces with 4 Ra and 4 Eu, and corners with 6 Hf.", "The formation energy is relative to bcc Ra, distorted bcc Eu (antiferromagnetic in r²SCAN), hcp Hf, grey Sn and O₂ molecules.", "The relaxed crystal is itself among the listed phases, one built by analogy with a form of BaEuHfSnO₆.", "The band gap is direct, at Γ. Both edges of the gap belong to the majority spin. r²SCAN puts europium's filled 4f states too high, so the real gap may be much wider than r²SCAN's."]}, "run_times": {"relaxation_and_ground_state": ["r²SCAN single point, 6 runs (spin-polarised): from 20 s (10 atoms, 4×4×4 k-mesh) to 1.7 min (20 atoms, 32 k-points, light settings) on 4 vCPUs (Intel Xeon), summing to 6.2 min.", "r²SCAN single point, 3 runs (spin-polarised): from 64 s (20 atoms, 256 k-points) to 12 min (40 atoms, 128 k-points) on 16 vCPUs (Intel Xeon), summing to 14 min.", "r²SCAN relaxation (10 atoms, 5×5×5 k-mesh, spin-polarised, 4 steps): 54 s on 4 vCPUs (Intel Xeon).", "r²SCAN single point with band energies, 3 runs (10 atoms, spin-polarised): from 22 s (4×4×4 k-mesh, bands at 9 k-points) to 98 s (8×8×8 k-mesh, bands at 2 k-points) on 4 vCPUs (Intel Xeon), summing to 3.2 min.", "r²SCAN+SOC single point with band energies (10 atoms, 4×4×4 k-mesh, bands at 9 k-points): 2.5 min on 4 vCPUs (Intel Xeon).", "r²SCAN+SOC single point with band energies (10 atoms, 4×4×4 k-mesh, with a search for the band edges over many further k-points): 2.3 min on 16 vCPUs (Intel Xeon).", "Together these used 5.3 vCPU-hours."]}}